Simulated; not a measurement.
{"formula": "K2S2O6", "space_group": "P321", "property": "phonon spectrum", "method": {"name": "harmonic phonons by finite displacements in r²SCAN", "program": "Our DFT code for the forces and phonopy 4.13 for the interpolation, with our own scripts for the force constants and sums", "known_error": "In our tests of r²SCAN, 11 of 136 crystals with a measured structure had an imaginary mode, and in 7 crystals whose lowest mode was at 20i to 73i cm⁻¹, VASP's lay within 9 cm⁻¹ of it."}, "notes": ["The force constants are from frozen waves at 4 distinct wavevectors, on a superlattice that is at least 12 Å across.", "The LO–TO splitting is from Born charges and ε∞ found by perturbation theory in our DFT code with r²SCAN.", "The optical frequencies at Γ are without the shift of the longitudinal modes.", "The zone's boundary is listed only where a wave doubles the cell.", "The dispersion's lines are in the reciprocal axes of the conventional cell, and run from Γ up to the wave that doubles the primitive cell. A point with * is interpolated, which is least sure for the lowest branches, and can make a real mode imaginary. At ζ = 0 the longitudinal modes have their shift for that direction.", "A negative frequency is an imaginary one.", "The remaining notes are on the crystal's structure and ground state.", "The gap in r²SCAN is typically 20 to 30% too narrow, by our tests."], "caution": "Some of these results are doubtful; see the notes after them.", "values": {"has_imaginary_modes": true, "most_imaginary_frequency_cm-1": -28, "most_imaginary_at": "Γ", "highest_frequency_cm-1": 1286, "optical_frequencies_at_gamma_cm-1": [-28, 30, 47, 62, 62, 64, 68, 68, 79, 79, 90, 90, 95, 95, 95, 95, 99, 115, 115, 119, 119, 121, 124, 124, 126, 127, 128, 128, 140, 140, 143, 150, 152, 152, 153, 164, 213, 213, 216, 216, 236, 236, 272, 275, 282, 303, 303, 313, 313, 315, 315, 510, 510, 514, 514, 516, 516, 539, 539, 540, 540, 540, 540, 544, 545, 551, 692, 692, 693, 986, 986, 990, 1087, 1090, 1090, 1205, 1205, 1211, 1211, 1212, 1212, 1234, 1234, 1255, 1255, 1270, 1270], "highest_longitudinal_frequency_at_gamma_cm-1": 1286, "frequencies_at_zone_boundary_cm-1": {"M": [-12, 21, 35, 38, 38, 47, 52, 54, 60, 61, 74, 75, 78, 81, 86, 88, 91, 92, 100, 104, 111, 112, 115, 120, 122, 123, 124, 124, 126, 132, 137, 142, 144, 147, 147, 149, 161, 174, 176, 213, 214, 216, 218, 236, 237, 273, 274, 281, 303, 303, 314, 314, 314, 315, 511, 512, 512, 516, 518, 518, 539, 539, 539, 540, 540, 540, 545, 547, 548, 692, 693, 693, 986, 987, 988, 1087, 1090, 1090, 1207, 1208, 1209, 1210, 1214, 1214, 1237, 1240, 1240, 1279, 1281, 1283], "L": [19, 36, 42, 48, 54, 56, 59, 61, 66, 66, 70, 78, 81, 85, 86, 87, 97, 102, 105, 109, 114, 117, 118, 118, 121, 123, 125, 126, 128, 134, 137, 139, 140, 140, 142, 144, 146, 150, 162, 207, 210, 214, 215, 226, 227, 270, 272, 276, 308, 309, 318, 318, 319, 319, 510, 510, 510, 510, 510, 510, 541, 542, 543, 544, 544, 544, 587, 594, 595, 686, 687, 687, 996, 1000, 1000, 1087, 1090, 1090, 1212, 1215, 1216, 1220, 1223, 1225, 1233, 1236, 1244, 1246, 1251, 1256], "A": [27, 47, 53, 53, 56, 56, 58, 68, 68, 68, 76, 76, 76, 88, 88, 91, 94, 94, 99, 112, 113, 113, 113, 115, 115, 120, 125, 125, 128, 135, 135, 135, 140, 140, 146, 146, 146, 151, 168, 207, 207, 214, 214, 226, 226, 268, 276, 276, 308, 308, 317, 317, 320, 320, 510, 510, 510, 510, 511, 511, 541, 541, 543, 543, 544, 544, 580, 599, 606, 686, 687, 688, 992, 1003, 1009, 1087, 1090, 1090, 1210, 1210, 1216, 1216, 1227, 1227, 1234, 1234, 1242, 1242, 1253, 1253]}, "dispersion_cm-1": {"(ζ, 0, 0)": {"ζ = 0": [-28, 0, 0, 0, 30, 47, 62, 63, 64, 68, 69, 79, 79, 90, 90, 95, 95, 95, 95, 99, 115, 116, 119, 119, 121, 124, 124, 126, 127, 128, 133, 140, 140, 143, 150, 152, 153, 164, 188, 213, 214, 216, 217, 236, 237, 272, 275, 282, 303, 303, 313, 313, 315, 315, 510, 513, 514, 516, 516, 519, 539, 539, 540, 540, 540, 540, 544, 545, 551, 692, 693, 693, 986, 986, 990, 1087, 1090, 1090, 1205, 1205, 1211, 1211, 1212, 1215, 1234, 1255, 1255, 1268, 1270, 1286], "ζ = 1/4*": [-21, 17, 23, 25, 37, 46, 54, 57, 63, 68, 69, 76, 77, 84, 88, 91, 93, 97, 100, 100, 113, 115, 117, 118, 122, 124, 125, 125, 127, 130, 133, 141, 143, 144, 149, 150, 158, 166, 184, 213, 214, 216, 217, 236, 237, 273, 275, 281, 303, 303, 314, 314, 315, 315, 510, 513, 513, 516, 517, 518, 539, 539, 539, 540, 540, 540, 545, 545, 550, 692, 693, 693, 986, 986, 989, 1087, 1090, 1090, 1206, 1206, 1210, 1210, 1213, 1215, 1235, 1246, 1247, 1275, 1276, 1285], "ζ = 1/2": [-12, 21, 35, 38, 38, 47, 52, 54, 60, 61, 74, 75, 78, 81, 86, 88, 91, 92, 100, 104, 111, 112, 115, 120, 122, 123, 124, 124, 126, 132, 137, 142, 144, 147, 147, 149, 161, 174, 176, 213, 214, 216, 218, 236, 237, 273, 274, 281, 303, 303, 314, 314, 314, 315, 511, 512, 512, 516, 518, 518, 539, 539, 539, 540, 540, 540, 545, 547, 548, 692, 693, 693, 986, 987, 988, 1087, 1090, 1090, 1207, 1208, 1209, 1210, 1214, 1214, 1237, 1240, 1240, 1279, 1281, 1283]}, "(ζ, ζ, 0)": {"ζ = 0": [-28, 0, 0, 0, 30, 47, 62, 63, 64, 68, 69, 79, 79, 90, 90, 95, 95, 95, 95, 99, 115, 116, 119, 119, 121, 124, 124, 126, 127, 128, 133, 140, 140, 143, 150, 152, 153, 164, 188, 213, 214, 216, 217, 236, 237, 272, 275, 282, 303, 303, 313, 313, 315, 315, 510, 513, 514, 516, 516, 519, 539, 539, 540, 540, 540, 540, 544, 545, 551, 692, 693, 693, 986, 986, 990, 1087, 1090, 1090, 1205, 1205, 1211, 1211, 1212, 1215, 1234, 1255, 1255, 1268, 1270, 1286], "ζ = 1/3*": [13, 13, 28, 38, 38, 43, 52, 59, 64, 64, 74, 74, 83, 83, 83, 86, 91, 91, 100, 104, 104, 108, 118, 118, 121, 121, 123, 126, 130, 130, 140, 140, 145, 147, 149, 149, 169, 169, 173, 213, 215, 215, 218, 237, 237, 274, 274, 281, 303, 303, 314, 314, 314, 315, 511, 512, 512, 517, 518, 518, 539, 539, 539, 540, 540, 540, 546, 546, 548, 693, 693, 693, 987, 987, 988, 1087, 1090, 1090, 1207, 1207, 1210, 1212, 1212, 1214, 1237, 1237, 1238, 1281, 1281, 1283], "ζ = 1/2": [-12, 21, 35, 38, 38, 47, 52, 54, 60, 61, 74, 75, 78, 81, 86, 88, 91, 92, 100, 104, 111, 112, 115, 120, 122, 123, 124, 124, 126, 132, 137, 142, 144, 147, 147, 149, 161, 174, 176, 213, 214, 216, 218, 236, 237, 273, 274, 281, 303, 303, 314, 314, 314, 315, 511, 512, 512, 516, 518, 518, 539, 539, 539, 540, 540, 540, 545, 547, 548, 692, 693, 693, 986, 987, 988, 1087, 1090, 1090, 1207, 1208, 1209, 1210, 1214, 1214, 1237, 1240, 1240, 1279, 1281, 1283]}, "(0, 0, ζ)": {"ζ = 0": [-24, 0, 0, 0, 30, 51, 62, 62, 64, 68, 68, 79, 79, 90, 90, 95, 95, 95, 96, 104, 115, 115, 119, 119, 121, 124, 124, 126, 127, 128, 128, 140, 140, 144, 152, 152, 152, 164, 173, 213, 213, 216, 216, 236, 236, 272, 275, 282, 303, 303, 313, 313, 315, 315, 510, 510, 514, 514, 516, 516, 539, 539, 540, 540, 540, 540, 545, 551, 612, 692, 693, 693, 986, 990, 1015, 1087, 1090, 1090, 1205, 1205, 1211, 1211, 1212, 1212, 1234, 1234, 1255, 1255, 1270, 1270], "ζ = 1/4*": [9, 28, 33, 35, 41, 58, 60, 67, 71, 73, 74, 75, 78, 83, 86, 86, 93, 102, 105, 107, 107, 112, 114, 119, 120, 123, 123, 126, 127, 134, 135, 136, 140, 143, 147, 150, 150, 155, 171, 207, 213, 214, 217, 226, 236, 269, 276, 279, 304, 308, 314, 316, 317, 318, 510, 510, 511, 512, 513, 514, 540, 540, 541, 541, 542, 543, 563, 573, 612, 690, 690, 691, 989, 996, 1013, 1087, 1089, 1090, 1207, 1207, 1213, 1214, 1216, 1219, 1232, 1236, 1248, 1249, 1263, 1263], "ζ = 1/2": [27, 47, 53, 53, 56, 56, 58, 68, 68, 68, 76, 76, 76, 88, 88, 91, 94, 94, 99, 112, 113, 113, 113, 115, 115, 120, 125, 125, 128, 135, 135, 135, 140, 140, 146, 146, 146, 151, 168, 207, 207, 214, 214, 226, 226, 268, 276, 276, 308, 308, 317, 317, 320, 320, 510, 510, 510, 510, 511, 511, 541, 541, 543, 543, 544, 544, 580, 599, 606, 686, 687, 688, 992, 1003, 1009, 1087, 1090, 1090, 1210, 1210, 1216, 1216, 1227, 1227, 1234, 1234, 1242, 1242, 1253, 1253]}}, "density_of_states": {"bin_width_cm-1": 100, "percent_of_modes": [20, 23, 10, 7, 0, 17, 3, 0, 0, 3, 4, 0, 13], "percent_imaginary": 0.3}, "mean_frequency_cm-1": null, "zero_point_energy_meV_per_atom": null, "vibrational_entropy_J_per_K_mol_atoms": null, "isochoric_heat_capacity_J_per_K_mol_atoms": null}, "structure": {"cell": {"a": 9.763, "c": 6.31}, "sites": [["K", "3e", 0.2903, 0, 0], ["K", "3f", 0.616, 0, 0.5], ["S", "2c", 0, 0, 0.3263], ["S", "2d", "1/3", "2/3", 0.1057], ["S", "2d", "1/3", "2/3", 0.7623], ["O", "6g", 0.0259, 0.8703, 0.2658], ["O", "6g", 0.1672, 0.6011, 0.1615], ["O", "6g", 0.3015, 0.7928, 0.7018]], "relaxed_in": "r²SCAN", "starting_structure": "a calculated one from the Materials Project"}, "ground_state": {"method": "r²SCAN", "program": "our DFT code", "energy_above_hull_meV_per_atom": 27, "magnetic_order": "none"}, "notes_on_the_results": {"notes": ["There are imaginary modes at 2 of the 4 wavevectors that were calculated. The lowest calculated mode is 28i cm⁻¹ at Γ. It has 66% of its kinetic energy on O and 25% on K. O moves furthest. So the crystal would distort at 0 K, unless zero-point motion prevents it. Heat can make such a structure stable, which harmonic phonons can't show.", "The sums over the modes don't count as values, since they need every mode to be real. With every imaginary mode, which is 0.3% of all, taken as a real one of the same size, the sums over the zone give a mean frequency of 434 cm⁻¹, a zero-point energy of 80.7 meV per atom, and at 298 K an entropy of 24.9 and a heat capacity of 17.6 J/(K·mol of atoms). The lowest gap in the spectrum runs from 188 to 206 cm⁻¹.", "The remaining notes are on the crystal's structure and ground state.", "The crystal's relaxation moved far from the starting structure."]}, "run_times": {"this_property": ["Our DFT code, r²SCAN single point (30 atoms, 48 k-points): 31 s on 4 vCPUs (AMD EPYC).", "Our DFT code, r²SCAN single point, 138 runs: from 14 s (30 atoms, 48 k-points) to 76 s (60 atoms, 24 k-points) on 16 vCPUs (AMD EPYC), summing to 65 min.", "Our DFT code, r²SCAN DFPT permittivity and Born charges with their ground state (30 atoms, 36 k-points, further k-points of its own for the field's response): 22 s on 16 vCPUs (AMD EPYC).", "phonopy, phonon spectrum and thermal properties from given force constants (30 atoms): 8 s on 4 vCPUs (AMD EPYC).", "phonopy, phonon density of states from given force constants (30 atoms): 4 s on 4 vCPUs (AMD EPYC).", "phonopy, phonon dispersion from given force constants (30 atoms): 2 s on 4 vCPUs (AMD EPYC).", "Together these used 17 vCPU-hours."]}}